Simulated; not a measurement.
{"formula": "K2H2P2O6·2H2O", "space_group": "P2_1/c", "property": "band gap under pressure", "method": {"name": "r²SCAN, from cells of slightly less and more volume with the shape and atoms relaxed, at 0 K", "program": "dft", "known_error": "In our tests of r²SCAN on nine mostly stiff crystals without moments, the gap's dE/d ln V was on average 1.0 eV from the measured one and its dE/dP 7 meV per GPa, though a soft crystal's error per GPa can be many times that."}, "notes": ["The remaining notes are on the crystal's structure and ground state.", "The gap in r²SCAN is typically 20 to 30% too narrow, by our tests."], "caution": "Some of these results are doubtful; see the notes after them.", "structure": {"cell": {"a": 14.302, "b": 8.923, "c": 6.667, "beta": 98.26}, "sites": [["K", "4e", 0.1307, 0.1594, 0.1173], ["K", "4e", 0.3186, 0.6182, 0.9132], ["H", "4e", 0.0812, 0.6794, 0.7862], ["H", "4e", 0.2026, 0.5627, 0.3921], ["H", "4e", 0.3084, 0.5438, 0.4456], ["H", "4e", 0.3188, 0.1686, 0.5665], ["H", "4e", 0.3172, 0.2165, 0.8939], ["H", "4e", 0.4913, 0.1592, 0.3142], ["P", "4e", 0.0602, 0.5665, 0.0673], ["P", "4e", 0.4896, 0.0518, 0.8498], ["O", "4e", 0.0207, 0.7098, 0.1439], ["O", "4e", 0.1156, 0.6009, 0.8806], ["O", "4e", 0.1228, 0.0288, 0.717], ["O", "4e", 0.2554, 0.5931, 0.4951], ["O", "4e", 0.278, 0.2093, 0.4493], ["O", "4e", 0.3841, 0.0608, 0.778], ["O", "4e", 0.456, 0.6977, 0.6403], ["O", "4e", 0.4587, 0.0578, 0.2841]], "relaxed_in": "r²SCAN", "starting_structure": "a measured one from the Crystallography Open Database"}, "values": {"gap_slope_with_pressure_meV_per_GPa": null, "gap_slope_with_log_volume_eV": null, "least_direct_gap_slope_with_log_volume_eV": -4.69, "hydrostatic_bulk_modulus_GPa": 28.7}, "ground_state": {"method": "r²SCAN", "program": "dft", "energy_above_hull_meV_per_atom": 57, "band_gap_eV": 5.89, "magnetic_order": "none"}, "notes_on_the_results": {"notes": ["With 2% less and more volume (steps of 0.02 in ln V), and the shape and atoms relaxed, the pressure changes by +0.61 and −0.54 GPa, which is a bulk modulus of 28.7 GPa. Each 1% of volume changes a by 0.39%, b by 0.22% and c by 0.42%, and the angles too.", "The r²SCAN gap changes by +74 meV when squeezed and by −93 meV when stretched. Those make no single slope, as the top of the valence bands moves to another k-point when squeezed. The squeezed side alone gives a dE/d ln V of −3.72 eV and the stretched side −4.63, and neither counts as a result.", "The least direct gap changes by +93 meV when squeezed and by −94 meV when stretched, so its dE/d ln V is −4.69 eV and its dE/dP is 163.2 meV per GPa."]}, "run_times": {"this_property": ["r²SCAN relaxation in a fixed cell, 9 runs (72 atoms, 48 k-points): from 31 s (4 steps) to 2.7 min (9 steps) on 16 vCPUs, summing to 12 min.", "r²SCAN single point with band energies, 3 runs (72 atoms, 12 k-points): from 21 s to 25 s (both of those: bands at 35 k-points) on 16 vCPUs (AMD EPYC), summing to 70 s.", "Together these used 3.4 vCPU-hours."]}}